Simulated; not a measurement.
{"formula": "Ir7Zn", "space_group": "Fm-3m", "property": "orbital make-up of the electronic states", "method": {"name": "r²SCAN, with Löwdin's projections of the states", "program": "our DFT code", "known_error": "In our tests on 61 crystals, our DFT code and VASP agreed within 0.05 eV on a centre and 1 point on a share nine times in ten, but another choice of orbitals often changes a share by 10 to 60% of itself, and typically moves a centre by 0.1 eV, or by 0.3 for an early metal's d and 0.7 for a metal's p."}, "notes": ["Our DFT code projects the states on free atoms' orbitals, made orthogonal by Löwdin's method, and our own script averages over energy, so counts and shares are approximate.", "A shell's centre is the mean energy of the middle 80% of its filled states, over all its element's atoms, and its marks are the means around their 10% and 90% points. Its count includes its share of the bonds, so a formally empty shell has one too.", "In our tests against measurement (in arXiv:1505.05245 and arXiv:2007.11150), r²SCAN put the d states of Zn and Cd 1.6 to 3.2 eV too high.", "Energies are from the Fermi level, and states are counted down to −12 eV, or −17 for Zn 3d. A shell may have gaps between its marks, so its centre is a mean and needn't be a level. Weight in a distant band can pull a mark far out, and the centre too.", "Densities of states are of both spins, and are converged to about 5%, except beside narrow peaks and in dips. Those at the Fermi level are averaged over about 0.1 eV, so beside a steep edge they take in its tail.", "The rest of the states lies in shells that aren't named, such as most elements' outer s, or in no orbital, as between the atoms. Most metals' empty p shells aren't projected on, so their neighbours' counts and shares take in part of that weight.", "These states are calculated without spin–orbit coupling, which would split Ir 5d."], "structure": {"cell": {"a": 7.674}, "sites": [["Ir", "4a", 0, 0, 0], ["Ir", "24d", 0, 0.25, 0.25], ["Zn", "4b", 0.5, 0.5, 0.5]], "relaxed_in": "r²SCAN", "starting_structure": "a calculated one from the Alexandria database"}, "values": {"filled_shells": {"Ir 5d": {"electrons_per_atom": 7.9, "centre_eV": -3.57, "lower_mark_eV": -6.7, "upper_mark_eV": -0.7}, "Zn 3d": {"electrons_per_atom": 10.0, "centre_eV": -7.17, "lower_mark_eV": -7.6, "upper_mark_eV": -5.7}}, "states_at_the_fermi_level_per_eV_per_atom": 0.75, "mean_states_per_eV_per_atom_in_ranges_from_the_fermi_level": {"−1.5 to 0 eV": 1.1, "−0.3 to 0 eV": 0.95, "0 to 0.3 eV": 0.68, "0 to 1.5 eV": 0.77}, "shares_at_the_fermi_level_percent": {"Ir 5d": 93, "the rest": 7}, "states_at_the_fermi_level_per_eV_per_atom_of_its_element": {"Ir 5d": 0.8, "Zn 3d": 0.018}}, "ground_state": {"method": "r²SCAN", "program": "our DFT code", "energy_above_hull_meV_per_atom": 16, "magnetic_order": "none"}, "notes_on_the_results": {"notes": ["Within 1.5 eV of the Fermi level the density of states, per eV and atom and averaged over about 0.1 eV, is highest (1.53) at −1.10 eV. It stays above half of that from −2.33 to −0.03 eV, which reaches beyond those 1.5 eV. Within 1.5 eV of the Fermi level it is lowest (0.66) at +0.15 eV."]}, "run_times": {"this_property": ["Our DFT code, r²SCAN single point with density of states (8 atoms, 8×8×8 k-mesh, 15×15×15 k-mesh for the density of states): 25 s on 4 vCPUs (AMD EPYC)."]}}